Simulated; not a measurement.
{"material": "amorphous SiO₂/largely crystalline HfO₂ with an oxide layer of 75% Sr and 25% Nb", "family": "dipole layers between amorphous silica and largely crystalline hafnia", "design": {"dopant": "Nb", "codopant": "Sr", "share": 75}, "added_cations_1e14_per_cm2": {"Nb": 1.81, "Sr": 5.44}, "method": "Learned potentials made this structure. NEP89 quenched the two films, and PET-MAD relaxed them, and then, with every mass set to 25 u, melted the middle of the stack at 5000 K, held it at 3200 K for 4.5 ps, cooled it to 1400 K in 9 ps and then to 100 K, and relaxed it. r²SCAN at 500 eV (PAW, Γ point, dipole correction) then relaxed it for up to 12 steps, towards 0.12 eV/Å. Atoms tagged 0 stayed where the potentials put them, and those tagged 2 moved as one body. The undoped stacks' and crystalline oxides' values were calculated beforehand in the DFT code, with the same PAW files. A threshold shift is the vacuum step of a blank, which is the same stack with a layer of HfO₂, less this stack's.", "check_against_measurements": "This method missed its check: for six elements, differences between mean shifts were 0.32 V off, where 0.25 was allowed and predicting no change gives 0.44. That supports a large change's direction, and not its size. The other quantities are unchecked. No measured shift was compared for Nb. Measured with Sr alone, in other stacks: the most negative of five caps of unknown dose (Kirsch et al., Applied Physics Letters, 2008), whose shifts were 0.25 to 0.6 V in size (Sivasubramani et al., VLSI Symposium 2007).", "limits": "There is no silicon channel, gate metal or fixed charge, and the layer was put at the interface by hand. The potentials have no explicit long-range electrostatics. PET-MAD's energies favour large dipoles more than r²SCAN's do, so it probably exaggerates differences between layers. The slab's free faces can set its gap. The melt's height is fixed by an assumed volume for each oxide, which the added thickness mostly repeats.", "note": "This is one small glass. Its step scatters from glass to glass by 0.6 to 1.2 V, depending on the layer, so only the mean of many is a prediction. A state's shares are as the DFT code divides it among the atoms, and another division would give other shares.", "zero_of_the_shifts": "The blank only adds HfO₂ to HfO₂, which should shift nothing, yet its vacuum step lies 0.26 ± 0.05 V from that of the stack with no layer, for an unknown cause. So the zero of these shifts is unsure by about that much, and those from the blank were mostly more negative than the measured ones.", "threshold_shift_of_all_cells_V": {"mean": -0.974, "standard_error": 0.083, "cells": 128, "mean_from_the_stack_with_no_layer": -0.709}, "r2SCAN": {"vacuum_step_hafnia_less_silica_eV": -0.181, "slab_gap_eV": 3.591, "highest_filled_state_shares": {"O": 0.94, "Si": 0.05, "Hf": 0.0, "Sr": 0.01, "Nb": 0.0}, "lowest_empty_state_shares": {"O": 0.33, "Si": 0.01, "Hf": 0.02, "Sr": 0.01, "Nb": 0.63}, "threshold_shift_V": -1.714, "largest_force_left_eV_per_angstrom": 0.498, "dopants": {"Nb": {"effective_coordination_number": 4.09, "oxygen_bond_angstrom": 1.882, "share_of_its_oxygens_on_Si": 0.25, "share_of_its_oxygens_on_Hf": 0.5}, "Sr": {"effective_coordination_number": 5.13, "oxygen_bond_angstrom": 2.523, "share_of_its_oxygens_on_Si": 0.79, "share_of_its_oxygens_on_Hf": 0.21}}, "Si_O_Si_bridges": 41, "oxygens_on_one_Si": 14, "O_O_bonds": 0}, "structure_from_the_learned_potentials": {"cell_angstrom": [10.5, 10.5, 29.0], "elements": "O O O O Si Si O Si Si Si Si O O Si O O O O Si O O O Si O O O Si Si O Si Si Si Si O O O O Si O O O Si O Si O O O O Si O O O O O O Si Si O Si O O O O O Si O O O O Si O O Hf O O O O O O O O O O O O O O Hf O Hf O Hf O O Hf O O O O O Hf Hf O Hf O O O O O Hf O Hf Hf Hf O Hf O Hf O Hf O O O O O O Hf Hf Hf O Hf O O O Hf Hf Hf O O O O Hf Hf O O Sr O Nb O O O O O O Sr O O Sr Sr Sr Sr O Nb", "tags": "1110011010111111010010010010010001010111011110111000001101001110101001011121111211222112221122121211212122222221122212121212111222121121211211121111111111111111111", "positions_angstrom": [[2.659, 6.927, 12.713], [10.462, 8.373, 11.778], [9.645, 3.894, 12.556], [1.158, 9.436, 7.132], [10.282, 9.322, 7.938], [6.43, 6.954, 12.266], [1.272, 3.044, 10.361], [3.871, 9.848, 6.446], [10.21, 3.281, 14.072], [7.702, 5.45, 6.398], [3.598, 0.284, 9.281], [5.256, 6.837, 13.393], [1.312, 5.697, 10.852], [6.018, 0.767, 16.438], [4.119, 9.194, 12.946], [6.875, 3.89, 12.619], [6.388, 6.367, 6.199], [0.379, 0.666, 11.462], [8.786, 3.986, 8.791], [4.925, 8.612, 6.276], [10.244, 4.666, 8.99], [4.45, 1.598, 8.768], [5.206, 7.167, 6.959], [8.496, 9.936, 11.217], [5.641, 7.363, 8.524], [8.546, 9.056, 5.358], [3.836, 7.688, 13.565], [4.771, 2.083, 7.255], [7.656, 3.997, 5.664], [1.187, 4.513, 9.714], [1.164, 9.407, 5.52], [3.706, 4.853, 7.855], [9.131, 0.048, 5.761], [4.877, 4.898, 8.984], [3.899, 6.18, 6.919], [8.15, 3.862, 10.253], [9.299, 10.493, 7.391], [8.212, 3.436, 11.877], [2.837, 1.65, 12.099], [3.629, 4.658, 11.578], [9.624, 7.906, 7.478], [10.148, 9.77, 11.13], [1.834, 9.721, 16.463], [7.784, 0.43, 12.366], [3.706, 6.942, 10.307], [0.422, 7.996, 5.112], [2.143, 0.761, 9.682], [6.218, 6.106, 10.836], [5.09, 6.352, 9.716], [3.931, 3.467, 7.023], [6.352, 2.299, 7.122], [4.395, 0.877, 6.212], [0.125, 0.099, 5.055], [2.744, 9.601, 5.262], [6.956, 9.924, 16.481], [1.669, 1.58, 11.031], [9.46, 7.758, 5.842], [7.957, 6.768, 12.581], [7.792, 2.586, 6.469], [8.871, 6.288, 5.622], [8.162, 0.139, 13.836], [8.198, 1.847, 11.715], [6.105, 0.448, 12.128], [8.246, 1.367, 5.479], [5.172, 9.672, 11.801], [8.867, 2.793, 7.68], [3.913, 4.142, 14.901], [2.251, 5.004, 8.553], [7.91, 5.144, 8.004], [2.859, 5.995, 11.39], [3.472, 9.816, 8.034], [10.309, 9.369, 9.51], [1.828, 2.529, 18.592], [0.67, 7.765, 17.969], [1.449, 9.536, 23.942], [5.938, 4.385, 18.146], [3.087, 7.847, 18.343], [2.047, 5.979, 16.537], [5.658, 9.555, 19.936], [6.692, 6.038, 23.945], [3.153, 9.56, 20.279], [3.177, 4.29, 18.244], [1.764, 7.786, 22.126], [9.507, 9.541, 23.893], [9.504, 6.045, 23.9], [8.392, 2.562, 20.256], [0.398, 2.534, 20.086], [5.544, 0.788, 23.514], [4.294, 4.295, 21.932], [8.136, 6.042, 22.423], [5.72, 0.806, 18.107], [4.517, 7.808, 19.779], [4.294, 0.788, 21.927], [7.02, 4.29, 22.129], [7.094, 6.04, 18.729], [7.019, 0.79, 22.129], [3.152, 6.011, 20.25], [4.25, 6.048, 23.89], [8.381, 6.056, 20.3], [0.385, 6.11, 20.022], [5.548, 4.29, 23.517], [4.509, 0.797, 19.817], [7.018, 7.79, 22.132], [4.534, 4.28, 19.757], [1.767, 0.788, 22.125], [9.546, 0.79, 21.939], [9.506, 2.54, 23.894], [6.693, 9.54, 23.945], [1.765, 4.292, 22.12], [2.882, 9.538, 22.409], [4.251, 9.541, 23.882], [9.738, 0.797, 19.812], [1.882, 9.672, 18.587], [0.302, 0.788, 23.52], [9.545, 4.292, 21.94], [5.544, 7.789, 23.518], [0.568, 0.847, 18.23], [0.302, 4.289, 23.521], [8.394, 7.742, 18.29], [0.299, 7.787, 23.524], [0.406, 9.505, 19.972], [1.448, 6.035, 23.943], [8.39, 9.494, 20.245], [1.449, 2.542, 23.936], [5.654, 6.017, 20.128], [3.146, 2.586, 20.257], [7.151, 2.62, 18.537], [2.885, 6.04, 22.412], [8.134, 9.54, 22.421], [4.251, 2.54, 23.881], [9.79, 4.278, 19.809], [6.693, 2.539, 23.941], [5.913, 7.682, 18.247], [3.093, 0.823, 18.41], [8.136, 2.539, 22.42], [9.754, 7.817, 19.779], [2.883, 2.541, 22.407], [5.677, 2.548, 19.956], [8.391, 4.321, 18.335], [9.547, 7.787, 21.939], [0.268, 7.838, 14.975], [1.878, 5.997, 18.652], [7.118, 9.422, 18.473], [4.294, 7.788, 21.929], [6.187, 8.436, 11.549], [4.948, 2.829, 11.482], [2.034, 2.588, 16.45], [1.598, 7.904, 16.114], [6.996, 2.12, 16.481], [0.948, 4.408, 14.382], [0.687, 4.294, 18.299], [4.395, 10.05, 10.448], [0.381, 1.844, 14.146], [8.337, 0.796, 18.373], [6.563, 3.94, 15.023], [4.853, 0.953, 15.407], [8.956, 3.44, 15.04], [2.647, 0.837, 14.571], [8.461, 7.547, 10.208], [9.2, 0.887, 15.795], [10.36, 6.441, 13.097], [3.26, 7.864, 15.026], [2.347, 4.244, 15.722]]}, "structure_after_r2SCAN": {"cell_angstrom": [10.5, 10.5, 29.0], "elements": "O O O O Si Si O Si Si Si Si O O Si O O O O Si O O O Si O O O Si Si O Si Si Si Si O O O O Si O O O Si O Si O O O O Si O O O O O O Si Si O Si O O O O O Si O O O O Si O O Hf O O O O O O O O O O O O O O Hf O Hf O Hf O O Hf O O O O O Hf Hf O Hf O O O O O Hf O Hf Hf Hf O Hf O Hf O Hf O O O O O O Hf Hf Hf O Hf O O O Hf Hf Hf O O O O Hf Hf O O Sr O Nb O O O O O O Sr O O Sr Sr Sr Sr O Nb", "tags": "1110011010111111010010010010010001010111011110111000001101001110101001011121111211222112221122121211212122222221122212121212111222121121211211121111111111111111111", "positions_angstrom": [[2.746, 6.977, 12.773], [10.436, 8.301, 11.716], [9.64, 4.143, 12.444], [1.158, 9.436, 7.132], [10.282, 9.322, 7.938], [6.532, 7.059, 12.183], [1.169, 3.038, 10.308], [3.871, 9.848, 6.446], [10.193, 3.676, 14.001], [7.702, 5.45, 6.398], [3.614, 0.306, 9.279], [5.369, 6.894, 13.348], [1.368, 5.715, 10.87], [5.515, 1.502, 16.142], [4.213, 9.253, 12.91], [6.911, 4.012, 12.67], [6.388, 6.367, 6.199], [0.406, 0.599, 11.465], [8.786, 3.986, 8.791], [4.925, 8.612, 6.276], [10.205, 4.78, 9.06], [4.45, 1.598, 8.768], [5.206, 7.167, 6.959], [8.519, 10.018, 11.233], [5.641, 7.363, 8.524], [8.546, 9.056, 5.358], [3.964, 7.767, 13.53], [4.771, 2.083, 7.255], [7.656, 3.997, 5.664], [1.196, 4.54, 9.732], [1.164, 9.407, 5.52], [3.706, 4.853, 7.855], [9.131, 0.048, 5.761], [4.883, 4.919, 8.972], [3.899, 6.18, 6.919], [8.142, 3.827, 10.242], [9.299, 10.493, 7.391], [8.211, 3.519, 11.895], [2.701, 1.72, 12.133], [3.642, 4.641, 11.702], [9.624, 7.906, 7.478], [10.12, 9.733, 11.115], [1.786, 10.17, 16.398], [7.84, 0.462, 12.41], [3.782, 6.905, 10.386], [0.422, 7.996, 5.112], [2.152, 0.776, 9.672], [6.348, 6.169, 10.79], [5.15, 6.347, 9.721], [3.931, 3.467, 7.023], [6.352, 2.299, 7.122], [4.395, 0.877, 6.212], [0.125, 0.099, 5.055], [2.744, 9.601, 5.262], [6.278, 10.554, 16.313], [1.621, 1.59, 10.987], [9.46, 7.758, 5.842], [8.018, 6.796, 12.63], [7.792, 2.586, 6.469], [8.871, 6.288, 5.622], [8.148, 0.039, 13.877], [8.318, 1.931, 11.95], [6.169, 0.525, 12.118], [8.246, 1.367, 5.479], [5.251, 9.746, 11.762], [8.867, 2.793, 7.68], [3.926, 4.699, 15.028], [2.251, 5.004, 8.553], [7.91, 5.144, 8.004], [2.91, 5.986, 11.469], [3.472, 9.816, 8.034], [10.318, 9.325, 9.503], [1.286, 2.978, 18.354], [0.264, 8.32, 17.846], [0.916, 10.055, 23.688], [5.422, 4.912, 17.969], [2.685, 8.257, 18.032], [1.493, 6.437, 16.259], [5.121, 10.168, 19.482], [6.159, 6.557, 23.69], [2.648, 9.972, 20.033], [2.715, 4.864, 17.892], [1.231, 8.305, 21.871], [8.974, 10.06, 23.638], [8.97, 6.564, 23.645], [7.856, 3.103, 19.981], [-0.151, 2.997, 19.827], [5.011, 1.307, 23.259], [3.761, 4.814, 21.678], [7.603, 6.561, 22.169], [5.031, 1.803, 17.718], [4.024, 8.323, 19.533], [3.761, 1.308, 21.673], [6.487, 4.809, 21.875], [6.582, 6.546, 18.523], [6.486, 1.309, 21.874], [2.615, 6.519, 19.982], [3.717, 6.567, 23.636], [7.867, 6.57, 20.051], [-0.155, 6.597, 19.798], [5.015, 4.809, 23.262], [4.023, 1.395, 19.56], [6.485, 8.309, 21.877], [4.011, 4.821, 19.531], [1.234, 1.307, 21.871], [9.013, 1.309, 21.684], [8.973, 3.059, 23.64], [6.16, 10.059, 23.691], [1.232, 4.811, 21.865], [2.349, 10.057, 22.155], [3.718, 10.06, 23.628], [9.174, 1.292, 19.565], [1.351, 10.124, 18.429], [-0.232, 1.307, 23.266], [9.012, 4.811, 21.686], [5.011, 8.308, 23.263], [0.011, 1.295, 17.941], [-0.231, 4.808, 23.266], [7.93, 8.238, 18.002], [-0.234, 8.306, 23.269], [-0.14, 10.048, 19.81], [0.915, 6.554, 23.689], [7.848, 9.977, 19.978], [0.916, 3.061, 23.682], [5.139, 6.548, 19.926], [2.614, 3.186, 19.98], [6.596, 3.166, 18.298], [2.352, 6.559, 22.157], [7.601, 10.059, 22.167], [3.718, 3.06, 23.627], [9.263, 4.776, 19.558], [6.16, 3.058, 23.686], [5.43, 8.159, 18.007], [2.522, 1.309, 18.308], [7.603, 3.058, 22.165], [9.266, 8.331, 19.538], [2.35, 3.06, 22.153], [5.179, 3.107, 19.811], [7.892, 4.867, 18.031], [9.014, 8.306, 21.685], [0.663, 8.572, 14.62], [1.303, 6.516, 18.407], [6.646, 9.874, 18.16], [3.76, 8.307, 21.675], [6.262, 8.518, 11.51], [4.781, 2.8, 12.53], [1.802, 2.996, 16.286], [1.817, 8.371, 15.926], [6.651, 2.733, 16.137], [1.061, 4.615, 14.212], [0.205, 4.771, 18.093], [4.409, 10.084, 10.449], [0.026, 2.14, 14.139], [7.736, 1.296, 18.153], [6.746, 4.843, 14.952], [4.517, 1.646, 14.915], [9.013, 4.165, 14.967], [2.171, 1.164, 14.486], [9.001, 6.996, 10.229], [8.805, 1.37, 15.698], [10.361, 6.698, 13.446], [3.505, 8.011, 15.05], [2.319, 4.693, 15.769]]}, "run_times": ["melt and quench of 2 cells with the learned potential PET-MAD, 64 runs (163 atoms): 3,030 to 8,620 s each on 4 vCPUs (AMD EPYC, Intel Xeon).", "r²SCAN relaxation, 128 runs (163 atoms): 146 to 1,236 s each on 16 vCPUs (AMD EPYC, Intel Xeon).", "HSE06 single point, 4 runs (163 atoms): 432 to 804 s each on 16 vCPUs (AMD EPYC)."]}